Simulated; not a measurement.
{"formula": "Nd2(C3H2O6)3·6H2O", "space_group": "R32", "property": "large polarons", "method": {"name": "r²SCAN+rVV10, by Fröhlich's model and Feynman's solution of it, from the band masses, the Born charges and the vibrations at Γ, with the response to a field in r²SCAN", "program": "our DFT code", "known_error": "In our tests on six simple semiconductors and halides, the electrons' coupling lay within 20% of the value that follows from measurements in five (listed by Devreese, arXiv:cond-mat/0004497) and was half of it in CuCl (whose measured phonon we took from memory), and holes, edges of d or f bands and compounds of Pb, Bi or Po weren't tested; none of those tests used our PAW files with 4f in the core."}, "notes": ["With 4f held in the core, the band edges are those of the other electrons, and the real crystal may have a 4f level between them.", "Masses are in electron masses, at the polar phonons' energy from each band edge, and α is the Fröhlich coupling. The model leaves out short-range forces, which can trap a carrier whatever its α.", "Here k is in the reciprocal vectors of the cell that is given.", "The remaining notes are on the crystal's structure and ground state.", "Nd is calculated as trivalent, with its 4f electrons held in the core, so their moment and levels are left out. Its PAW file is pslibrary's, regenerated with an added f projector that was set by agreement with VASP.", "The gap in r²SCAN+rVV10 is usually too narrow, but the 4f levels that are left out, above all Pr's and Tb's, can really lie inside a wide gap, and make the real one narrower still."], "caution": "Some of these results are doubtful; see the notes after them.", "structure": {"cell": {"a": 9.672, "c": 20.684}, "sites": [["Nd", "6c", 0, 0, 0.2307], ["H", "18f", 0.0261, 0.8333, 0.6457], ["H", "18f", 0.089, 0.8424, 0.873], ["H", "18f", 0.0706, 0.5682, 0.7875], ["C", "9d", 0.4637, 0, 0], ["C", "18f", 0.0215, 0.3095, 0.3929], ["O", "18f", 0.0112, 0.8289, 0.1477], ["O", "18f", 0.0362, 0.2727, 0.7608], ["O", "18f", 0.0578, 0.4912, 0.2661], ["O", "18f", 0.0561, 0.8566, 0.3191]], "relaxed_in": "r²SCAN+rVV10", "starting_structure": "a measured one from the Crystallography Open Database"}, "values": {"electron_frohlich_coupling": 23.7, "electron_polaron_binding_meV": null, "electron_polaron_mass_m_e": null, "hole_frohlich_coupling": 6.89, "hole_polaron_binding_meV": null, "hole_polaron_mass_m_e": null, "mean_longitudinal_polar_phonon_meV": 62}, "ground_state": {"method": "r²SCAN+rVV10", "program": "our DFT code", "energy_above_hull_meV_per_atom": 69, "magnetic_order_without_4f_moments": "none"}, "notes_on_the_results": {"notes": ["ε∞ is 2.37 and ε₀ is 4.68, and 1/ε∞ − 1/ε₀, as a mean over directions, is 0.208. The longitudinal polar modes that screen most lie between 18 and 365 meV. One mean stands for them only roughly.", "Electrons, at a point near k = (0.36, 0.36, 0): the conductivity mass is 50, and α uses ⟨√m⟩² = 44. Summed over the polar modes, α is 23.67, and with a mean phonon of 61 meV the length √(ħ/2mω) is 1.2 Å. The polaron is bound by 3800 meV, and its mass is 380000. With the band's anisotropy, the coupling adds to the polaron's mass, to first order, as α = 28.23 would in a round band. By direction and band, the masses run from about 16 to 230 or more, so one mass stands for them only roughly. The polaron's binding and mass count as no value, since so strongly coupled a carrier may well trap itself and hop, which a large polaron's model doesn't describe. The conductivity mass and the polaron's mass are unsure, since they depend on how the band is interpolated and averaged between the calculated directions.", "Holes, at a point near k = (0.05, 0, 1.33): the conductivity mass is 3.8, and α uses ⟨√m⟩² = 3.7, over 2 bands. Summed over the polar modes, α is 6.89, and with a mean phonon of 62 meV the length √(ħ/2mω) is 4.1 Å. The polaron is bound by 491 meV, and its mass is 52. The bands' mixing, which is left out, would make the polaron heavier. By direction and band, the masses run from about 1.4 to 6.0 or more, so one mass stands for them only roughly. The polaron's binding and mass count as no value, since so strongly coupled a carrier may well trap itself and hop, which a large polaron's model doesn't describe.", "Each band within 0.12 eV of an edge is calculated out to 0.4 Å⁻¹ from it, and interpolated smoothly between the calculated directions. The conductivity mass is from the carriers' mean squared speed in those bands, by Boltzmann's weights. Their kT is set to two fifths of the phonons' energy, so that a parabolic band's current would be carried at that energy.", "For the coupling and the range of masses, a band is taken as a parabola in each direction, which understates α and the polaron's mass where it flattens further out. Where it doesn't reach the phonons' energy, the parabola is fitted where it comes nearest to that, and is rough. In the coupling, a split-off band counts by its Boltzmann factor at 300 K, or is left out if it's over 0.04 eV away and flat in some direction. A polaron's mass is the conductivity mass times the factor that Feynman's whole solution gives for the ellipsoid that best fits its band."]}, "run_times": {"this_property": ["Our DFT code, r²SCAN+rVV10 finite-difference Γ-point phonons with their ground state (53 atoms, 3×3×3 k-mesh): 73 min on 16 vCPUs (Intel Xeon).", "Our DFT code, r²SCAN DFPT permittivity and Born charges with their ground state (53 atoms, 3×3×3 k-mesh): 3.5 min on 16 vCPUs (AMD EPYC).", "Our DFT code, r²SCAN+rVV10 single point with band energies, 4 runs (53 atoms, 3×3×3 k-mesh): from 14 s (bands at 1 k-point) to 1.8 min (bands at 204 k-points) on 16 vCPUs (Intel Xeon), summing to 3.6 min.", "Together these used 21 vCPU-hours."]}}